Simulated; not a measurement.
{"formula": "Ba8Bi4O17", "space_group": "I4mm", "property": "band gap", "method": {"name": "HSE06, without phonons or spin–orbit coupling, but for the values that name the coupling", "program": "dft", "known_error": "In our tests on 150 semiconductors to which it gave 1 to 4 eV, HSE06 missed the measured gap by 0.3 eV on average, and was up to about 1 eV too narrow in ionic ones."}, "notes": ["The change that spin–orbit coupling makes to the gap is from HSE06 made self-consistent with it.", "In our tests on 16 gaps under 4 eV, HSE06 with the coupling was 0.2 eV narrower than measured on average, and it can be 1 eV narrower in an ionic crystal.", "Coordinates of k are in the reciprocal axes of the conventional cell."], "structure": {"cell": {"a": 6.312, "c": 26.973}, "sites": [["Ba", "2a", 0, 0, 0], ["Ba", "2a", 0, 0, 0.3457], ["Ba", "4b", 0, 0.5, 0.0839], ["Ba", "4b", 0, 0.5, 0.2405], ["Ba", "4b", 0, 0.5, 0.4287], ["Bi", "2a", 0, 0, 0.1732], ["Bi", "2a", 0, 0, 0.5128], ["Bi", "2a", 0, 0, 0.6718], ["Bi", "2a", 0, 0, 0.8487], ["O", "2a", 0, 0, 0.0978], ["O", "2a", 0, 0, 0.2511], ["O", "2a", 0, 0, 0.4376], ["O", "2a", 0, 0, 0.5955], ["O", "2a", 0, 0, 0.7727], ["O", "8c", 0.2204, 0.2204, 0.8728], ["O", "8c", 0.2323, 0.2323, 0.5187], ["O", "8c", 0.2417, 0.2417, 0.1789]], "relaxed_in": "r²SCAN", "starting_structure": "a calculated one from the Materials Project"}, "values": {"band_gap_eV": 1.68, "gap_type": "indirect", "valence_top_at": "zone-boundary point k = (0.5, 0.5, 0.5)", "conduction_bottom_at": "zone-boundary point k = (0.5, 0, 0.5)", "least_direct_gap_eV": 2.29, "least_direct_gap_at": "zone-boundary point k = (0.5, 0.5, 0.5)", "band_gap_with_spin_orbit_eV": 1.61, "least_direct_gap_with_spin_orbit_eV": 2.27}, "ground_state": {"method": "r²SCAN", "program": "dft", "energy_above_hull_meV_per_atom": 45, "band_gap_eV": 1.2, "band_gap_with_spin_orbit_eV": 1.14, "magnetic_order": "none"}, "notes_on_the_results": {"notes": ["The remaining notes are on the crystal's structure and ground state.", "Another structure of this formula, one from the Materials Project in space group Cm, lies 35 meV per atom below the crystal."]}, "run_times": {"this_property": ["HSE06 single point with band energies, 2 runs (29 atoms): 34 s (9 k-points, bands at 3 k-points) and 52 s (25 k-points, bands at 4 k-points) on 16 vCPUs (AMD EPYC).", "HSE06+SOC single point with band energies (29 atoms, 9 k-points, bands at 3 k-points): 3.1 min on 32 vCPUs (AMD EPYC).", "Together these used 2.0 vCPU-hours."]}}